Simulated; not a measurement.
{"formula": "Mg5HfPd6", "space_group": "Immm", "property": "optical response and colour of a metal", "method": {"name": "r²SCAN", "program": "dft", "known_error": "In our tests on 21 metals, its reflectance near 633 nm missed the measured one by 4 percentage points in the median, but by 19 to 28 in copper, TiN and AuAl₂, and in an earlier test by 38 in VN."}, "notes": ["The spectrum is that of independent particles, without local fields or spin–orbit coupling. The free electrons' damping isn't calculated, but taken as 0.1 eV. The transitions between bands are smeared by 0.1 eV, and their lifetimes, which would smooth peaks and dips, are left out.", "A reflectance is a flat surface's at normal incidence, and the colour is that of its mirror reflection in daylight. They and ε are means over polarisations. The film is free-standing and has that mean ε, and the sunlight is AM1.5G. The sphere is far smaller than the wavelength, and a value for a range is a mean over photon energy.", "The lowest plasmon is taken as the first energy at which ε₁ rises through zero with an ε₂ under 2, or under 5 if that zero is sharp. The strongest peak of energy loss can lie far higher. Over 8 eV ε₁ often grazes zero, so the plasmon can be many eV wide, and another zero could have counted. Its energy hasn't been tested against measurement."], "structure": {"cell": {"a": 4.555, "b": 6.321, "c": 13.542}, "sites": [["Mg", "2a", 0, 0, 0], ["Mg", "4i", 0, 0, 0.3307], ["Mg", "4j", 0.5, 0, 0.1666], ["Hf", "2d", 0.5, 0, 0.5], ["Pd", "4h", 0, 0.2487, 0.5], ["Pd", "8l", 0, 0.2527, 0.1647]], "relaxed_in": "r²SCAN", "starting_structure": "a calculated one from the Alexandria database"}, "values": {"unscreened_plasma_energy_of_free_electrons_eV": 5.15, "least_unscreened_plasma_energy_over_polarisations_eV": 4.66, "polarisation_of_plasmon_and_onset": "along a", "lowest_plasmon_eV": 12.4, "interband_onset_eV": null, "reflectance_percent": {"450 nm": 52, "550 nm": 61, "633 nm": 64, "650 nm": 67}, "permittivity_at_633_nm": {"ε1": -9.3, "ε2": 12}, "interband_ε2": {"0.5 eV": 88, "0.75 eV": 60, "1 eV": 35, "1.25 eV": 25, "1.5 eV": 18, "2 eV": 12, "3 eV": 8.1, "5 eV": 4.9}, "plasmonic_quality_−ε1/ε2_at_633_nm": 0.75, "colour_CIELAB": {"L*": 82, "a*": -1, "b*": 7, "C*": 7}, "sunlight_absorbed_by_an_opaque_piece_percent": 31, "daylight_through_a_10_nm_film_percent": 33, "width_of_hyperbolic_range_eV": 0.0, "absorption_of_a_small_sphere_in_water_um2_per_um3": {"400 to 700 nm": 25, "700 to 1350 nm": 4.0}, "mean_interband_ε2_from_800_to_2500_nm": 42}, "ground_state": {"method": "r²SCAN", "program": "dft", "energy_above_hull_meV_per_atom": 0, "magnetic_order": "none"}, "notes_on_the_results": {"notes": ["The free electrons' plasma energy is 5.15 eV (5.9 along a, 4.7 along b and 4.8 along c). The plasmon is given for light polarised along a, where the crystal conducts best. That polarisation's ε₁ first rises through zero at 8.03 eV, but with an ε₂ of 2.6 that is too damped to count as a plasmon. With such a loss a zero counts only if its width is under a fifth of its energy, and this one's width is 5.95 eV. The lowest zero that is sharp, or has little loss, is the plasmon at 12.40 eV.", "For light polarised along a, the ε₂ of the transitions between bands is already over 1 at 0.3 eV, the lowest energy that is looked at, so no onset is given. A clear window, in which it stays under 1 just above the plasmon, is looked for only where the plasmon lies under 5 eV.", "At 633 nm, depending on the polarisation, it reflects 61% along a, 69% along b and 63% along c, a contrast of 8 points.", "The absorption of a small sphere of it in water has no strong, clear peak between 0.5 and 5 eV, but rises to 89 μm² per μm³ by 5 eV. The sphere's plasmon needs ε₁ near −3.5 and a small ε₂.", "From 5.25 eV to 5.39 eV, ε₁ is negative for one polarisation and positive for another, and that is the widest of several such stretches. But to count as hyperbolic it has to be larger in size than ε₂ in both, and no such range is 0.05 eV wide. Within that stretch it comes nearest at 5.32 eV, where ε is −1.1 + 4.7i along a, 0.06 + 4.9i along b and −1.3 + 4.3i along c."]}, "run_times": {"this_property": ["r²SCAN single point with independent-particle optics (12 atoms, 320 k-points, 160-point k-mesh for the optics, 188 bands, k·p interpolation between the k-points): 3.5 min on 4 vCPUs (AMD EPYC)."]}}